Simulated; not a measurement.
{"formula": "Mg4Ag15In", "space_group": "P4/mmm", "property": "orbital make-up of the electronic states", "method": {"name": "r²SCAN, with Löwdin's projections of the states", "program": "our DFT code", "known_error": "In our tests on 61 crystals, our DFT code and VASP agreed within 0.05 eV on a centre and 1 point on a share nine times in ten, but another choice of orbitals often changes a share by 10 to 60% of itself, and typically moves a centre by 0.1 eV, or by 0.3 for an early metal's d and 0.7 for a metal's p."}, "notes": ["Our DFT code projects the states on free atoms' orbitals, made orthogonal by Löwdin's method, and our own script averages over energy, so counts and shares are approximate.", "A shell's centre is the mean energy of the middle 80% of its filled states, over all its element's atoms, and its marks are the means around their 10% and 90% points. Its count includes its share of the bonds, so a formally empty shell has one too.", "Energies are from the Fermi level, and states are counted down to −12 eV, or −17 for In 5s and In 5p. A shell may have gaps between its marks, so its centre is a mean and needn't be a level. Weight in a distant band can pull a mark far out, and the centre too.", "Densities of states are of both spins, and are converged to about 5%, except beside narrow peaks and in dips. Those at the Fermi level are averaged over about 0.1 eV, so beside a steep edge they take in its tail.", "These states are calculated without spin–orbit coupling, which would split In 5p."], "caution": "Some of these results are doubtful; see the notes after them.", "structure": {"cell": {"a": 4.132, "c": 20.677}, "sites": [["Mg", "2g", 0, 0, 0.2025], ["Mg", "2g", 0, 0, 0.4008], ["Ag", "1c", 0.5, 0.5, 0], ["Ag", "2e", 0, 0.5, 0.5], ["Ag", "2h", 0.5, 0.5, 0.2023], ["Ag", "2h", 0.5, 0.5, 0.4008], ["Ag", "4i", 0, 0.5, 0.1032], ["Ag", "4i", 0, 0.5, 0.3017], ["In", "1a", 0, 0, 0]], "relaxed_in": "r²SCAN", "starting_structure": "a calculated one from the Alexandria database"}, "values": {"filled_shells": {"Ag 4d": {"electrons_per_atom": 9.9, "centre_eV": -5.1, "lower_mark_eV": -6.2, "upper_mark_eV": -3.9}, "In 5s": {"electrons_per_atom": 1.5, "centre_eV": -5.89, "lower_mark_eV": -8.5, "upper_mark_eV": -1.4}, "In 5p": {"electrons_per_atom": 2.7, "centre_eV": -3.27, "lower_mark_eV": -6.5, "upper_mark_eV": -0.5}}, "states_at_the_fermi_level_per_eV_per_atom": 0.29, "mean_states_per_eV_per_atom_in_ranges_from_the_fermi_level": {"−1.5 to 0 eV": 0.27, "−0.3 to 0 eV": 0.29, "0 to 0.3 eV": 0.3, "0 to 1.5 eV": 0.26}, "shares_at_the_fermi_level_percent": {"Ag 4d": 11, "In 5p": 9, "In 5s": 2, "the rest": 78}, "states_at_the_fermi_level_per_eV_per_atom_of_its_element": {"Ag 4d": 0.041, "In 5s": 0.1, "In 5p": 0.54}}, "ground_state": {"method": "r²SCAN", "program": "our DFT code", "energy_above_hull_meV_per_atom": 5, "magnetic_order": "none"}, "notes_on_the_results": {"notes": ["Within 1.5 eV of the Fermi level the density of states, per eV and atom and averaged over about 0.1 eV, is highest (0.31) at −0.80 eV. Within 1.5 eV of the Fermi level it is lowest (0.18) at the lower end of that range.", "The rest of the states lies in shells that aren't named, such as most elements' outer s, or in no orbital, as between the atoms. At the Fermi level it is so large that the named shells are a poor description. Most metals' empty p shells aren't projected on, so their neighbours' counts and shares take in part of that weight."]}, "run_times": {"this_property": ["Our DFT code, r²SCAN single point with density of states (20 atoms, 243 k-points, 1,024-point k-mesh for the density of states): 57 s on 16 vCPUs (Intel Xeon)."]}}